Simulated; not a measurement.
{"property": "hyperfine couplings of a paramagnetic defect, as ESR and ENDOR would see them", "host": "monoclinic HfO₂", "formula": "HfO2", "defect": "Sc on a site of Hf next to Ta on a site of Hf", "symbol": "Sc_Hf–Ta_Hf", "charge": 1, "spin_S": "1/2", "method": "Every coupling is calculated by DFT, and not measured, in the plane-wave PAW program VASP 6.6.1 (a patched build), with the tensors as in Szász, Hornos, Marsman and Gali (Phys. Rev. B 88, 075202). Each is under its method's name: the screened hybrid HSE06; DD-PBE0, an unscreened hybrid with a share of 1/ε∞ = 0.22 of exact exchange (with ε∞ from r²SCAN in our DFT code); the meta-GGA r²SCAN; or the GGA PBEsol. With less exact exchange a trapped carrier tends to spread further. The cell has 144 sites, on r²SCAN's lattice from our DFT code, with the Γ point alone, a cutoff of 400 eV and the PAW files Hf_sv, O, Sc_sv and Ta_sv_GW. The starting structure and the spin came from an earlier search over sites, shapes and spins, in r²SCAN and HSE06 in our DFT code. HSE06 relaxed it at that spin, aiming at forces under 0.05 eV/Å. Each method was then made self-consistent at that one structure and spin, from HSE06's orbitals. The contact term includes VASP's perturbative term for the core's polarisation at O and Sc, which VASP finds with a GGA's potential in every method. It leaves out the frozen core's polarisation at Hf and Ta. No quadrupole coupling is given for Ta and Hf, as the field gradient there depends too much on the PAW file or on spin–orbit coupling. The calculation is scalar-relativistic, with no spin–orbit coupling, and so has no g shift and no orbital term. It has no vibrations either. Nuclear spins, moments and abundances are from EasySpin's table, after Stone (IAEA INDC(NDS)-0658 and 0650).", "lab_check": "For nuclei other than transition-metal guests' own, the method passed its check against 73 measured couplings of 45 centres: HSE06's median error in a coupling's size was 7%, with 65 within 30%. DD-PBE0's was 7%, r²SCAN's 10% and PBEsol's 19%. HSE06's median error in 16 measured quadrupole couplings' sizes was 8%, and 58 of 71 centres had the point group of their source's model. Signs weren't checked, and many of the measured values were read from abstracts or from others' tables. Another 8 measured centres have no finished calculation.", "known_error": "In tests in HSE06 on a few centres, the largest coupling of the atom with the most spin changed by up to 7% in a cell twice as large (5 centres, in SiC, AlN, Si₃N₄ and HfO₂), by up to 3% with a higher cutoff and finer grids (9 centres), and by under 1% when relaxed further (10). In the first two of those tests, weaker couplings changed by up to 11% and 6%. All of those were at the Γ point. For five more centres in smaller cells of InGaZnO₄, In₂O₃ and ZnO, three of them at a mean-value point, the higher cutoff and finer grids changed none by over 4%. In narrower gaps the spin reaches further, and the errors are larger: for Se⁺ in Si, in PBEsol, 512 sites on a mesh changed the nearest Si's coupling by about 20%, and a weaker one by over a factor of two. Each PAW file was tested on a few small radicals or free ions, against all-electron X2C in PySCF in the same functional, with the coupling's operator by our own code. Each isotope below has VASP's error in a for the worst test with s-like spin, and for the worst with pure p or d spin, whose a comes from polarisation alone, where there was such a test. Those errors are percentages of the all-electron HSE06 value, and a positive one lies on the side away from zero. With p or d spin, much of r²SCAN's and PBEsol's difference from HSE06 in a is this error in the core's treatment, so b and the atoms' spins compare the functionals more fairly. The field gradients weren't tested in that way. Quadrupole couplings of B, Zn, Ga, Ge and In may be somewhat off. Searching 61 defects again, with three times the random moves, found a lower state at 7 of their 183 stable charges (4%).", "definitions": "Couplings are for H = S·A·I, with the state's whole spin S, and include the sign of the isotope's magnetic moment. The isotropic part a is the contact term. The axial part b is half of the dipolar principal value of largest size, so an axial tensor has a + 2b along its axis and a − b across it. At g = 2, 28.0 MHz splits a line by 1 mT. Vzz is the electric field gradient's principal value of largest size, and η is |Vxx − Vyy|/|Vzz|. In the methods other than HSE06, b and Vzz are from the principal values whose axes lie nearest to HSE06's. An atom's spin is the net spin, in electrons, of all the space that is nearer to it than to any other atom, so a vacancy's is shared among its neighbours. The parts by angular momentum are those within its PAW sphere, which misses much of a diffuse orbital and can take in some of a neighbour's. Places are in Å from the defect's middle. They and the axes are in the Cartesian frame of the primitive cell below. A small v is a vacancy.", "notes": ["No a is given in r²SCAN for Ta. In the other methods it may be well off too, through the PAW file. "], "structure_in_HSE06": {"in_words": "One Ta lies on a 7-fold site of Hf, with 7 O at 1.94 to 2.23 Å. One Sc lies on a 7-fold site of Hf, with 7 O at 2.05 to 2.31 Å. Those two atoms are 3.34 Å apart.", "atoms_as_element_x_y_z_spin": ["Ta -1.09 -1.24 -0.25 0.00", "Sc 1.09 1.24 0.25 -0.01", "O -2.24 0.17 0.44 0.00", "O -2.71 -2.33 -0.53 0.00", "O 0.40 -0.22 -1.19 0.00", "O 2.88 0.27 0.44 0.04", "O -1.81 -0.62 -2.08 0.00", "O -0.46 -2.68 1.09 0.00", "O 1.89 2.01 2.07 0.02", "O -0.01 -0.27 1.36 0.00", "O -0.47 2.44 1.18 0.00", "O 2.39 2.81 -0.53 0.83", "O -0.03 -2.79 -1.45 0.00", "O 0.05 2.38 -1.47 0.00"]}, "spin_on_all_atoms_by_element": {"HSE06": {"Hf": -0.03, "O": 1.04, "Sc": -0.01, "Ta": 0.0}, "DD-PBE0": {"Hf": -0.03, "O": 1.04, "Sc": -0.01, "Ta": 0.0}, "r²SCAN": {"Hf": -0.04, "O": 1.05, "Sc": -0.01, "Ta": 0.0}, "PBEsol": {"Hf": -0.04, "O": 1.05, "Sc": -0.01, "Ta": 0.0}}, "isotopes": {"⁴⁵Sc": {"I": "7/2", "γ/2π_MHz/T": 10.359, "Q_barn": -0.22, "natural_abundance_percent": 100.0, "tests_on_radicals": {"with pure d spin": {"all_electron_a_in_HSE06_MHz": -230, "VASP's_error_percent": {"HSE06": 3, "r²SCAN": -24, "PBEsol": 4}}, "with s-like spin": {"all_electron_a_in_HSE06_MHz": 1569, "VASP's_error_percent": {"HSE06": -4, "r²SCAN": 1, "PBEsol": -4}}, "VASP's_error_in_b_in_HSE06_percent": 13}}, "¹⁸¹Ta": {"I": "7/2", "γ/2π_MHz/T": 5.163, "Q_barn": 3.17, "natural_abundance_percent": 99.988, "tests_on_radicals": {"with pure d spin": {"all_electron_a_in_HSE06_MHz": -978, "VASP's_error_percent": {"HSE06": 28, "r²SCAN": 41, "PBEsol": 19}}}}, "¹⁷O": {"I": "5/2", "γ/2π_MHz/T": -5.774, "Q_barn": -0.0256, "natural_abundance_percent": 0.038, "tests_on_radicals": {"with s-like spin": {"all_electron_a_in_HSE06_MHz": -275, "VASP's_error_percent": {"HSE06": 3, "r²SCAN": 15, "PBEsol": 6}}, "with pure p spin": {"all_electron_a_in_HSE06_MHz": -58.8, "VASP's_error_percent": {"HSE06": 5, "r²SCAN": 69, "PBEsol": 19}}, "VASP's_error_in_b_in_HSE06_percent": 2}}, "¹⁷⁷Hf": {"I": "7/2", "γ/2π_MHz/T": 1.728, "Q_barn": 3.37, "natural_abundance_percent": 18.6, "tests_on_radicals": {"with pure d spin": "none", "with s-like spin": {"all_electron_a_in_HSE06_MHz": 511, "VASP's_error_percent": {"HSE06": 10, "r²SCAN": 10, "PBEsol": 12}}, "VASP's_error_in_b_in_HSE06_percent": -7}}}, "about_the_shells": "No symmetry was imposed on the runs. The approximate point group has those of the crystal's operations that keep the nearby atoms within 0.07 Å (0.2 Å in a flexible network, if its bonds match), and the main spins and their couplings within 15%, in HSE06 or on a mesh if one was run. Spins and tensors are averaged over it, since the supercell and its k-point often have less symmetry than the defect. Where they split like nuclei by more than that, the group found is too low. A shell is the nuclei of one element that lie about as far from the defect's middle and whose principal values match within about 5% of the largest, by symmetry or by chance. Its values are their mean, and its place, neighbours and axis are those of one of them. Only the defect's own atoms, those with the most spin and the most strongly coupled are given, and none that lies nearly as close to the defect's image in the next cell. The values are for one frozen structure, whose spin can be gathered on fewer atoms than ESR finds. A real centre that hops or tunnels between like distortions shows their average, and one on another of the host's sites may differ.", "approximate_point_group": "C1", "shells": [{"nucleus": "⁴⁵Sc", "count": 1, "role": "the defect's own", "place_Å": "1.09 1.24 0.25", "from_the_nearest_atom_with_the_most_spin_Å": 2.19, "neighbours": "7 O at 2.05 to 2.31 Å", "spin_on_each_atom": {"HSE06": -0.009, "DD-PBE0": -0.01, "r²SCAN": -0.012, "PBEsol": -0.009}, "spin_in_its_sphere_in_HSE06": {"s": -0.001, "p": -0.002, "d": -0.01}, "isotropic_a_MHz": {"HSE06": -12.1, "DD-PBE0": -11.8, "r²SCAN": -13.8, "PBEsol": -8.23}, "core's_part_of_a_in_HSE06_MHz": 1.4, "axial_b_MHz": {"HSE06": -0.3, "DD-PBE0": -0.32, "r²SCAN": -0.31, "PBEsol": -0.25}, "principal_values_in_HSE06_MHz": [-12.7, -12.0, -11.6], "axis_of_b_in_HSE06": "0.67 -0.66 -0.34", "quadrupole_coupling_eQVzz/h_MHz": {"HSE06": -14.2, "DD-PBE0": -14.1, "r²SCAN": -13.1, "PBEsol": -11.7}, "η_in_HSE06": 0.33}, {"nucleus": "¹⁸¹Ta", "count": 1, "role": "the defect's own", "place_Å": "-1.09 -1.24 -0.25", "from_the_nearest_atom_with_the_most_spin_Å": 5.35, "neighbours": "7 O at 1.94 to 2.23 Å", "spin_on_each_atom": {"HSE06": 0.0, "DD-PBE0": 0.0, "r²SCAN": 0.0, "PBEsol": 0.0}, "isotropic_a_MHz": {"HSE06": -0.16, "DD-PBE0": -0.28, "PBEsol": -0.35}, "axial_b_MHz": {"HSE06": 0.05, "DD-PBE0": 0.04, "r²SCAN": 0.03, "PBEsol": 0.0}, "principal_values_in_HSE06_MHz": [-0.22, -0.2, -0.07]}, {"nucleus": "¹⁷O", "count": 1, "role": "the one with the most spin in HSE06", "place_Å": "2.39 2.81 -0.53", "neighbours": "2 Hf at 2.14 to 2.24 Å and 1 Sc at 2.19 Å", "spin_on_each_atom": {"HSE06": 0.827, "DD-PBE0": 0.807, "r²SCAN": 0.683, "PBEsol": 0.492}, "spin_in_its_sphere_in_HSE06": {"s": 0.012, "p": 0.658}, "isotropic_a_MHz": {"HSE06": -44.5, "DD-PBE0": -41.8, "r²SCAN": -80.0, "PBEsol": -17.8}, "core's_part_of_a_in_HSE06_MHz": 104, "axial_b_MHz": {"HSE06": -122, "DD-PBE0": -120, "r²SCAN": -102, "PBEsol": -71.6}, "principal_values_in_HSE06_MHz": [-289, 77.9, 77.3], "axis_of_b_in_HSE06": "-0.50 0.70 0.51", "quadrupole_coupling_eQVzz/h_MHz": {"HSE06": -14.5, "DD-PBE0": -14.1, "r²SCAN": -11.7, "PBEsol": -7.67}, "η_in_HSE06": 0.09}, {"nucleus": "¹⁷O", "count": 1, "place_Å": "2.75 2.00 -3.10", "from_the_nearest_atom_with_the_most_spin_Å": 2.72, "neighbours": "3 Hf at 2.04 to 2.18 Å", "spin_on_each_atom": {"HSE06": 0.052, "DD-PBE0": 0.055, "r²SCAN": 0.07, "PBEsol": 0.076}, "spin_in_its_sphere_in_HSE06": {"s": 0.002, "p": 0.047}, "isotropic_a_MHz": {"HSE06": -10.1, "DD-PBE0": -9.71, "r²SCAN": -13.0, "PBEsol": -6.27}, "core's_part_of_a_in_HSE06_MHz": 7.67, "axial_b_MHz": {"HSE06": -9.19, "DD-PBE0": -9.7, "r²SCAN": -11.7, "PBEsol": -11.9}, "principal_values_in_HSE06_MHz": [-28.4, -1.1, -0.66], "axis_of_b_in_HSE06": "-0.19 -0.09 0.98", "quadrupole_coupling_eQVzz/h_MHz": {"HSE06": 1.41, "DD-PBE0": 1.39, "r²SCAN": 1.31, "PBEsol": 1.14}, "η_in_HSE06": 0.99}, {"nucleus": "¹⁷O", "count": 1, "place_Å": "2.84 5.35 0.48", "from_the_nearest_atom_with_the_most_spin_Å": 2.76, "neighbours": "3 Hf at 2.04 to 2.15 Å", "spin_on_each_atom": {"HSE06": 0.052, "DD-PBE0": 0.056, "r²SCAN": 0.071, "PBEsol": 0.077}, "spin_in_its_sphere_in_HSE06": {"s": 0.001, "p": 0.047}, "isotropic_a_MHz": {"HSE06": -8.61, "DD-PBE0": -8.28, "r²SCAN": -11.8, "PBEsol": -4.99}, "core's_part_of_a_in_HSE06_MHz": 7.66, "axial_b_MHz": {"HSE06": -9.14, "DD-PBE0": -9.72, "r²SCAN": -11.9, "PBEsol": -12.1}, "principal_values_in_HSE06_MHz": [-26.9, 0.73, 0.33], "axis_of_b_in_HSE06": "0.42 0.91 0.00", "quadrupole_coupling_eQVzz/h_MHz": {"HSE06": -1.22, "DD-PBE0": -1.24, "r²SCAN": -1.33, "PBEsol": -1.22}, "η_in_HSE06": 0.54}, {"nucleus": "¹⁷⁷Hf", "count": 1, "place_Å": "4.16 3.98 -0.26", "from_the_nearest_atom_with_the_most_spin_Å": 2.14, "neighbours": "7 O at 2.04 to 2.21 Å", "spin_on_each_atom": {"HSE06": -0.013, "DD-PBE0": -0.013, "r²SCAN": -0.014, "PBEsol": -0.01}, "spin_in_its_sphere_in_HSE06": {"s": -0.001, "p": -0.001, "d": -0.014}, "isotropic_a_MHz": {"HSE06": -18.9, "DD-PBE0": -18.4, "r²SCAN": -17.8, "PBEsol": -13.1}, "axial_b_MHz": {"HSE06": -0.8, "DD-PBE0": -0.77, "r²SCAN": -0.66, "PBEsol": -0.4}, "principal_values_in_HSE06_MHz": [-20.5, -18.6, -17.6], "axis_of_b_in_HSE06": "0.81 0.58 -0.06"}, {"nucleus": "¹⁷O", "count": 1, "place_Å": "2.88 0.27 0.45", "from_the_nearest_atom_with_the_most_spin_Å": 2.77, "neighbours": "2 Hf at 2.03 to 2.11 Å and 1 Sc at 2.05 Å", "spin_on_each_atom": {"HSE06": 0.035, "DD-PBE0": 0.039, "r²SCAN": 0.058, "PBEsol": 0.069}, "spin_in_its_sphere_in_HSE06": {"s": 0.001, "p": 0.032}, "isotropic_a_MHz": {"HSE06": -6.35, "DD-PBE0": -6.32, "r²SCAN": -10.1, "PBEsol": -5.41}, "core's_part_of_a_in_HSE06_MHz": 5.12, "axial_b_MHz": {"HSE06": -6.22, "DD-PBE0": -6.81, "r²SCAN": -9.59, "PBEsol": -10.6}, "principal_values_in_HSE06_MHz": [-18.8, -0.22, -0.04], "axis_of_b_in_HSE06": "0.13 0.82 -0.56", "quadrupole_coupling_eQVzz/h_MHz": {"HSE06": 0.72, "DD-PBE0": 0.76, "r²SCAN": 0.94, "PBEsol": 1.01}, "η_in_HSE06": 0.46}, {"nucleus": "¹⁷⁷Hf", "count": 1, "place_Å": "1.55 3.53 -2.48", "from_the_nearest_atom_with_the_most_spin_Å": 2.24, "neighbours": "7 O at 2.04 to 2.24 Å", "spin_on_each_atom": {"HSE06": -0.011, "DD-PBE0": -0.011, "r²SCAN": -0.012, "PBEsol": -0.009}, "spin_in_its_sphere_in_HSE06": {"p": -0.001, "d": -0.011}, "isotropic_a_MHz": {"HSE06": -14.1, "DD-PBE0": -13.8, "r²SCAN": -13.6, "PBEsol": -10.7}, "axial_b_MHz": {"HSE06": -0.66, "DD-PBE0": -0.64, "r²SCAN": -0.58, "PBEsol": -0.35}, "principal_values_in_HSE06_MHz": [-15.4, -13.9, -13.1], "axis_of_b_in_HSE06": "0.36 -0.48 0.80"}], "agreement_between_methods": {"about": "Each is against HSE06. The overlap is 1 − Σ|s − s′|/Σ(|s| + |s′|) over all atoms, and is 1 where their spins are the same. The counts and the mean are over the shells above that have a principal value of 5 MHz or more in HSE06, and the mean is of the changes' sizes, in the principal value whose axis lies nearest to that of HSE06's largest. DD-PBE0 has nearly HSE06's share of exact exchange in this host, so their agreement is little test.", "DD-PBE0": {"overlap_of_the_atoms'_spins": 0.98, "shells_with_the_same_sign_of_a": "7 of 7", "same_strongest_shell": true, "mean_change_in_the_largest_principal_value_percent": 3}, "r²SCAN": {"overlap_of_the_atoms'_spins": 0.86, "shells_with_the_same_sign_of_a": "7 of 7", "same_strongest_shell": true, "mean_change_in_the_largest_principal_value_percent": 20}, "PBEsol": {"overlap_of_the_atoms'_spins": 0.67, "shells_with_the_same_sign_of_a": "7 of 7", "same_strongest_shell": true, "mean_change_in_the_largest_principal_value_percent": 27}}, "host_crystal": {"space_group": "P2_1/c", "primitive_cell_Å": ["5.1136 0.0000 -0.0068", "0.0000 5.1816 0.0000", "-0.8647 0.0000 5.2237"], "supercell_matrix": [[-1, 2, -1], [1, 2, 1], [2, -1, -1]], "nearest_image_Å": 12.4}, "run_times": ["a rough start in PBEsol or PBEsol+U, an HSE06 relaxation, and the couplings in HSE06 and then in the three other methods, in VASP (144 atoms): 11,206 s on 16 vCPUs (AMD EPYC)."]}